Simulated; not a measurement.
{"formula": "Mg3Bi2", "space_group": "P-3m1", "property": "the elastic constants, and the bulk, shear and Young's moduli, in a hybrid", "method": {"name": "small strains in a hybrid, starting from the crystal as relaxed in HSEsol", "program": "dft", "run_in": "HSEsol", "as_run": ["The DFT code strained the relaxed crystal in HSEsol. Its stresses are corrected for a coarse k-mesh by runs of r²SCAN."], "in_general": "The crystal is strained slightly along each independent direction, in the hybrid that relaxed it and its own magnetic order. Each cell's atoms are relaxed on a coarse k-mesh, and r²SCAN's change of stress on a fine one corrects for that, except in a magnetic or correlated insulator, or where a strain nearly closes r²SCAN's gap. The moduli are Hill's means at 0 K. The DFT code relaxes the crystal and each strained cell's atoms, and gives the stresses. Our own scripts combine them and fit the constants.", "caveats": ["Those differ slightly, which adds to the error of any difference between the runs, and can by itself fail a check."]}, "notes": ["The DFT code strained the relaxed crystal in HSEsol. Its stresses are corrected for a coarse k-mesh by runs of r²SCAN."], "structure": {"cell": {"a": 4.636, "c": 7.311}, "sites": [["Mg", "1a", 0, 0, 0], ["Mg", "2d", "1/3", "2/3", 0.37], ["Bi", "2d", "1/3", "2/3", 0.7782]], "relaxed_in": "HSEsol", "starting_structure": "a calculated one from the Materials Project"}, "values": {"bulk_modulus_in_GPa": 43, "shear_modulus_in_GPa": 17, "Young's_modulus_in_GPa": 45}, "notes_on_the_results": {"notes": ["Elastic constants in GPa (atoms relaxed under strains of about 1%, x along a and y in the plane of a and b): C₁₁ = 71.2, C₁₂ = 37.1, C₁₃ = 22.8, C₃₃ = 78.4, C₄₄ = 14.7, C₁₄ = −6.1.", "A polycrystal, by Hill's mean: bulk modulus 42.9 GPa, shear modulus 16.8 GPa, Young's modulus 44.5 GPa, Poisson's ratio 0.33.", "Held at the hybrid's lattice and not its own, and with its atoms relaxed, r²SCAN gives a bulk modulus of 45.5 GPa and a shear modulus of 19.3 GPa."]}, "run_times": {"this_calculation": ["r²SCAN relaxation in a fixed cell for the elastic constants, 5 runs (5 atoms, 2,250 k-points): from 29 s (3 steps) to 3.0 min (4 steps) on 16 vCPUs, summing to 8.4 min.", "HSEsol relaxation in a fixed cell for the elastic constants, 4 runs (5 atoms, 75 k-points, 3 steps): 43 s to 2.0 min each on 16 vCPUs, summing to 5.5 min.", "r²SCAN single point for the elastic constants, 4 runs (5 atoms, 75 k-points): 7 to 8 s each on 4 vCPUs (Intel Xeon), summing to 30 s.", "r²SCAN single point for the elastic constants, 4 runs (5 atoms, 2,250 k-points): 8 to 33 s each on 16 vCPUs, summing to 1.7 min.", "Together these used 4.2 vCPU-hours."]}}